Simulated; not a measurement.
{"formula": "Mo0.65Mn0.35Te2", "space_group": "P6_3/mmc", "property": "random alloy", "of": {"alloy": "Mo1-xMnxTe2", "x": 0.35}, "method": {"name": "r²SCAN+rVV10 on a special quasirandom cell of 60 atoms, at 0 K and without the entropy of mixing", "program": "The DFT code, and icet 4.0 for the arrangement", "known_error": "We have no test on such alloys, and in our tests on eight alloys of two metals, the mixing energy missed the measured or fitted one by 17 meV per atom on average, and by 48 in Cu–Au."}, "notes": ["In our tests on metals, r²SCAN made strong magnets' moments 14% too large on average, and gave moments to many that have no magnetic order, which can also shift a mixing energy.", "Without a U, r²SCAN's gap in a compound with moments on an open d shell can be several times too narrow, or missing.", "The distances are means over each shared site's 6 nearest atoms.", "The formation energy is relative to bcc Mo, antiferromagnetic δ-Mn (lower in r²SCAN+rVV10 than its usual form) and trigonal Te."], "structure": {"cell": {"a": 3.607, "c": 13.913}, "sites": [[{"Mo": 0.65, "Mn": 0.35}, "2c", "1/3", "2/3", 0.25], ["Te", "4f", "1/3", "2/3", 0.6248]], "relaxed_in": "r²SCAN+rVV10", "starting_structure": "one between the relaxed MoTe2 and MnTe2, both begun in the structure of MoTe2, which is a measured one from the Crystallography Open Database"}, "values": {"mixing_energy_meV_per_atom": 72.1, "interaction_parameter_eV_per_shared_site": 0.95, "formation_energy_eV_per_atom": -0.248, "net_spin_moment_μB_per_atom": null, "mean_sizes_of_spin_moments_in_atomic_spheres_μB": {"Mo": 0.37, "Mn": 3.33, "Te": 0.06}, "density_g_per_cm3": 7.14, "volume_Å3_per_atom": 26.12, "volume_above_vegards_law_percent": -1.2, "mean_nearest_neighbour_distances_Å": {"Mo–Te": 2.73, "Mn–Te": 2.7}}, "ground_state": {"method": "r²SCAN+rVV10", "program": "dft", "energy_above_hull_meV_per_atom": 95}, "notes_on_the_results": {"notes": ["The cell has no gap in r²SCAN+rVV10, so HSE06 wasn't run.", "MnTe2 relaxes far from this structure, into space group C2/m, and the mixing energy and Vegard's law are taken from that form.", "Among measured and predicted phases the hull is of MoTe2 (P6_3/mmc) and MnTe2 (P-3m1), and lies 23 meV per atom below those end members.", "The mixing energy takes the end members on the cell's own k-points, and would be 72.0 meV per atom with them on their usual meshes. In our tests on small cells of metals, the k-points left errors of up to 4 meV per atom in the mixing energy.", "The cell's spins were started in the antiferromagnetic order that was found for MnTe2. No other start was tried, so a lower state may exist, and a real alloy's spins may be disordered. The mixing energy is taken from each end member's own lowest state, which for MoTe2 has no moments.", "The cell's net moment of 0.08 μB per atom doesn't count as a value, since it depends on how this one arrangement shares the atoms between the two directions of spin.", "The structure is the supercell's average, in MoTe2's symmetry, and the atoms lie up to 0.24 Å from its sites. A learned potential took the relaxation's first steps, and DFT finished it.", "The MnTe₂ on the hull lies 5 meV per atom below a measured form, which is in space group Pa-3 (COD 1011352)."]}, "run_times": {"this_property": ["r²SCAN+rVV10 single point, 3 runs (6 atoms): from 2 s (98 k-points) to 8 s (432 k-points) on 4 vCPUs, summing to 16 s.", "r²SCAN+rVV10 relaxation, 3 runs (6 atoms): from 7 s (128 k-points, 3 steps) to 9 s (98 k-points, 7 steps) on 4 vCPUs, summing to 23 s.", "r²SCAN+rVV10 single point with band energies, 2 runs (6 atoms, 243 k-points): 5 s (bands at 14 k-points) and 13 s (bands at 91 k-points) on 4 vCPUs (Intel Xeon 6975P-C).", "r²SCAN+rVV10+SOC single point with band energies (6 atoms, 98 k-points, bands at 8 k-points): 23 s on 4 vCPUs (Intel Xeon Platinum 8488C).", "The learned potential PET-OMat, first guess at the structure, which DFT may not use (6 atoms): 7 s on 4 vCPUs (Intel Xeon).", "r²SCAN+rVV10 single point, 14 runs: from 11 s (6 atoms, 300 k-points, spin-polarised, light settings) to 99 s (6 atoms, 720 k-points) on 4 vCPUs (Intel Xeon), summing to 5.8 min.", "r²SCAN+rVV10 single point, 13 runs (spin-polarised): from 7 s (12 atoms, 162 k-points, light settings) to 15 min (60 atoms, 72 k-points) on 16 vCPUs (Intel Xeon), summing to 20 min.", "r²SCAN+rVV10 relaxation, 9 runs (spin-polarised): from 12 s (6 atoms, 363 k-points, 8 steps) to 17 min (60 atoms, 24 k-points, 4 steps) on 16 vCPUs, summing to 22 min.", "r²SCAN+rVV10 relaxation, 2 runs (6 atoms, spin-polarised): 26 s (147 k-points, 4 steps) and 35 s (128 k-points, 6 steps) on 4 vCPUs (Intel Xeon).", "r²SCAN+rVV10 single point with band energies, 6 runs (spin-polarised): from 85 s (12 atoms, 320 k-points, bands at 214 k-points) to 41 min (60 atoms, 72 k-points, bands at 119 k-points) on 16 vCPUs, summing to 1.7 h.", "The learned potential PET-OMat, relaxations of the shaken end members, with the choice of their supercell (60 atoms): 95 s on 4 vCPUs (Intel Xeon).", "icet and the learned potential PET-OMat, search for a special quasirandom structure, and its relaxation to start DFT from (60 atoms): 84 s on 4 vCPUs (Intel Xeon).", "r²SCAN+rVV10 relaxation, unconverged (60 atoms, 24 k-points, spin-polarised, 6 steps): 19 min on 16 vCPUs (Intel Xeon).", "Together these used 44 vCPU-hours.", "Of these, the runs added for a random alloy's supercell (methods run: r²SCAN+rVV10, a learned potential) used 44 vCPU-hours.", "A calculation may also rest on runs that weren't added for it.", "Its runs, timed or not, include those on its pure end members."]}}